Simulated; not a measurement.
{"series": "Wet etching of Si(NH₂)₂(OH)–NHSiH₃, with 6 further water molecules", "what_changes": "the etchant", "about": "These values are gathered from the members' own records, and the series may have further members that aren't given here. A pair of members is compared in the methods that have both. The methods disagree on it if two put it in opposite orders, each by more than any stated margin, and it's otherwise too close to tell if one is within that margin. Signs are counted likewise. A percentage is null where the mean size is within the margin. Agreement between methods doesn't show that they're right.", "quantities": [{"quantity": "the free-energy barrier at 25 °C, in kJ/mol, as the largest rise from the separate reactants, their complex or an intermediate", "methods_and_checks": ["Each cluster is a free molecule, whose name gives the bond that breaks after a dash, or as atoms 1 and 2 of its SMILES, and one step's rate isn't a film's etch rate. The functionals' values are def2-TZVPD single points by PySCF 2.15.1, in SMD water unless another continuum is named, on B3LYP-D4's structures, which a learned potential proposed, and with B3LYP-D4's vibrations. Any CCSD(T) is Psi4 1.11's DLPNO, with MP2's correction to the basis limit and ωB97M-V's solvation. The separate reactants are the cluster alone, and the etchant with its waters, each at 1 mol/L but for water, which is pure. Every method's barrier is along the path whose top is the lowest found by ωB97M-V, though it may start from a minimum beside that path, and every method's highest free energy is on that same path, which needn't be the lowest by the other methods. These calculations missed their check against measurements. ωB97M-V's barriers are 13 kJ/mol (17%) off on average for molecules in water, and order 49 of 53 clearly different pairs rightly, but its differences are about as far off as the measured ones are large. Against films' etch rates it's 27 kJ/mol (30%) off for Si, Ge and their compounds, and 44 (54%) too low for metals' oxides. It orders only 24 of 35 clear pairs of films rightly, and wrongly makes nitride faster than silica in dilute HF, and Ge slower than Si in H₂O₂.", {"for": ["OH⁻", "H₃O⁺ (hydrolysis)"], "about": "Water's own path also runs in such a bath, so a barrier above water's doesn't mean that this etchant slows the step."}]}, {"quantity": "the path's highest free energy above the separate reactants at 25 °C, in kJ/mol", "methods_and_checks": ["Each cluster is a free molecule, whose name gives the bond that breaks after a dash, or as atoms 1 and 2 of its SMILES, and one step's rate isn't a film's etch rate. The functionals' values are def2-TZVPD single points by PySCF 2.15.1, in SMD water unless another continuum is named, on B3LYP-D4's structures, which a learned potential proposed, and with B3LYP-D4's vibrations. Any CCSD(T) is Psi4 1.11's DLPNO, with MP2's correction to the basis limit and ωB97M-V's solvation. The separate reactants are the cluster alone, and the etchant with its waters, each at 1 mol/L but for water, which is pure. Every method's barrier is along the path whose top is the lowest found by ωB97M-V, though it may start from a minimum beside that path, and every method's highest free energy is on that same path, which needn't be the lowest by the other methods. These calculations missed their check against measurements. ωB97M-V's barriers are 13 kJ/mol (17%) off on average for molecules in water, and order 49 of 53 clearly different pairs rightly, but its differences are about as far off as the measured ones are large. Against films' etch rates it's 27 kJ/mol (30%) off for Si, Ge and their compounds, and 44 (54%) too low for metals' oxides. It orders only 24 of 35 clear pairs of films rightly, and wrongly makes nitride faster than silica in dilute HF, and Ge slower than Si in H₂O₂.", {"for": ["OH⁻", "H₃O⁺ (hydrolysis)"], "about": "Water's own path also runs in such a bath, so a barrier above water's doesn't mean that this etchant slows the step."}], "members": [{"member": "water", "ωB97M-V": 50.6, "PBE0-D3(BJ)": 43.9, "r²SCAN-D4": 36.5, "LC-ωPBE-D3(BJ)": 45.6, "ωB97M-V in C-PCM": 57.7}, {"member": "OH⁻", "ωB97M-V": 55.9, "PBE0-D3(BJ)": 58.0, "r²SCAN-D4": 50.3, "LC-ωPBE-D3(BJ)": 62.3, "ωB97M-V in C-PCM": 60.0}, {"member": "H₃O⁺ (hydrolysis)", "ωB97M-V": 5.2, "PBE0-D3(BJ)": 4.1, "r²SCAN-D4": 1.9, "LC-ωPBE-D3(BJ)": 7.4, "ωB97M-V in C-PCM": 12.2}, {"member": "HF", "ωB97M-V": 10.7, "PBE0-D3(BJ)": 20.7, "r²SCAN-D4": 9.9, "LC-ωPBE-D3(BJ)": 15.8, "ωB97M-V in C-PCM": 21.4}, {"member": "F⁻", "ωB97M-V": 70.7, "PBE0-D3(BJ)": 60.1, "r²SCAN-D4": 53.2, "LC-ωPBE-D3(BJ)": 68.9, "ωB97M-V in C-PCM": 68.8}, {"member": "HF₂⁻", "ωB97M-V": 38.4, "PBE0-D3(BJ)": 26.8, "r²SCAN-D4": 16.4, "LC-ωPBE-D3(BJ)": 29.1, "ωB97M-V in C-PCM": 50.2}, {"member": "H₃PO₄", "ωB97M-V": 13.8, "PBE0-D3(BJ)": 12.7, "r²SCAN-D4": 15.4, "LC-ωPBE-D3(BJ)": 12.4, "ωB97M-V in C-PCM": 23.8}], "agreement": {"margin": 4.0, "all methods": {"on_each_member's_sign": {"agree": 6, "disagree": 0, "too_close_to_tell": 1}, "on_each_pair's_order": {"agree": 17, "disagree": 1, "too_close_to_tell": 3}}, "PBE0-D3(BJ) against ωB97M-V": {"on_each_member's_sign": {"agree": 7, "disagree": 0}, "on_each_pair's_order": {"agree": 19, "disagree": 0, "too_close_to_tell": 2}, "mean_difference": -2.71, "mean_absolute_difference_as_percent_of_the_mean_size": 17.6, "mean_absolute_difference_in_changes_between_members_as_percent_of_their_mean_size": 29.6}, "r²SCAN-D4 against ωB97M-V": {"on_each_member's_sign": {"agree": 6, "disagree": 0, "too_close_to_tell": 1}, "on_each_pair's_order": {"agree": 18, "disagree": 0, "too_close_to_tell": 3}, "mean_difference": -8.81, "mean_absolute_difference_as_percent_of_the_mean_size": 26.5, "mean_absolute_difference_in_changes_between_members_as_percent_of_their_mean_size": 35.5}, "LC-ωPBE-D3(BJ) against ωB97M-V": {"on_each_member's_sign": {"agree": 7, "disagree": 0}, "on_each_pair's_order": {"agree": 20, "disagree": 0, "too_close_to_tell": 1}, "mean_difference": -0.543, "mean_absolute_difference_as_percent_of_the_mean_size": 12.7, "mean_absolute_difference_in_changes_between_members_as_percent_of_their_mean_size": 22.0}, "ωB97M-V in C-PCM against ωB97M-V": {"on_each_member's_sign": {"agree": 7, "disagree": 0}, "on_each_pair's_order": {"agree": 19, "disagree": 0, "too_close_to_tell": 2}, "mean_difference": 6.97, "mean_absolute_difference_as_percent_of_the_mean_size": 21.4, "mean_absolute_difference_in_changes_between_members_as_percent_of_their_mean_size": 17.7}}}, {"quantity": "the free energy of the whole reaction with the neutral reagent, between separate molecules with no explicit water at 25 °C, in kJ/mol", "methods_and_checks": ["Each cluster is a free molecule, whose name gives the bond that breaks after a dash, or as atoms 1 and 2 of its SMILES, and one step's rate isn't a film's etch rate. The functionals' values are def2-TZVPD single points by PySCF 2.15.1, in SMD water unless another continuum is named, on B3LYP-D4's structures, which a learned potential proposed, and with B3LYP-D4's vibrations. Any CCSD(T) is Psi4 1.11's DLPNO, with MP2's correction to the basis limit and ωB97M-V's solvation. The separate reactants are the cluster alone, and the etchant with its waters, each at 1 mol/L but for water, which is pure.", "Against eight measured equilibria, ωB97M-V's net reactions are 28 kJ/mol (109%) too favourable for the four in which HF replaces a borate's OH, and 6 (47%) off on average for the rest.", {"for": ["HF"], "about": "Against the NBS tables (Wagman et al., J. Phys. Chem. Ref. Data 11, Suppl. 2, 1982), ωB97M-V in SMD hydrates a lone HF 14 kJ/mol (43%) too weakly, and a water 4 kJ/mol (16%) too strongly, which by itself makes the side with HF too high."}], "members": [{"member": "water", "ωB97M-V": -39.7, "PBE0-D3(BJ)": -37.1, "r²SCAN-D4": -42.0, "LC-ωPBE-D3(BJ)": -36.2, "CCSD(T)": -38.1, "ωB97M-V in C-PCM": -42.7}, {"member": "HF", "ωB97M-V": -82.7, "PBE0-D3(BJ)": -78.6, "r²SCAN-D4": -87.0, "LC-ωPBE-D3(BJ)": -78.6, "CCSD(T)": -80.7, "ωB97M-V in C-PCM": -83.0}, {"member": "H₃PO₄", "note": "The form of N[Si](N)(O)OP(=O)(O)O that is used has NH₃(Si) and O(P) in place of the named form's NH₂(Si) and OH(P), since none was found that is clearly lower by ωB97M-V.", "ωB97M-V": -62.8, "PBE0-D3(BJ)": -65.2, "r²SCAN-D4": -69.1, "LC-ωPBE-D3(BJ)": -65.9, "CCSD(T)": -62.4, "ωB97M-V in C-PCM": -55.9}], "agreement": {"margin": 4.0, "all methods": {"on_each_member's_sign": {"agree": 3, "disagree": 0}, "on_each_pair's_order": {"agree": 3, "disagree": 0}}, "PBE0-D3(BJ) against ωB97M-V": {"on_each_member's_sign": {"agree": 3, "disagree": 0}, "on_each_pair's_order": {"agree": 3, "disagree": 0}, "mean_difference": 1.43, "mean_absolute_difference_as_percent_of_the_mean_size": 4.9, "mean_absolute_difference_in_changes_between_members_as_percent_of_their_mean_size": 15.1}, "r²SCAN-D4 against ωB97M-V": {"on_each_member's_sign": {"agree": 3, "disagree": 0}, "on_each_pair's_order": {"agree": 3, "disagree": 0}, "mean_difference": -4.3, "mean_absolute_difference_as_percent_of_the_mean_size": 7.0, "mean_absolute_difference_in_changes_between_members_as_percent_of_their_mean_size": 9.3}, "LC-ωPBE-D3(BJ) against ωB97M-V": {"on_each_member's_sign": {"agree": 3, "disagree": 0}, "on_each_pair's_order": {"agree": 3, "disagree": 0}, "mean_difference": 1.5, "mean_absolute_difference_as_percent_of_the_mean_size": 5.8, "mean_absolute_difference_in_changes_between_members_as_percent_of_their_mean_size": 16.7}, "CCSD(T) against ωB97M-V": {"on_each_member's_sign": {"agree": 3, "disagree": 0}, "on_each_pair's_order": {"agree": 3, "disagree": 0}, "mean_difference": 1.33, "mean_absolute_difference_as_percent_of_the_mean_size": 2.2, "mean_absolute_difference_in_changes_between_members_as_percent_of_their_mean_size": 3.7}, "ωB97M-V in C-PCM against ωB97M-V": {"on_each_member's_sign": {"agree": 3, "disagree": 0}, "on_each_pair's_order": {"agree": 3, "disagree": 0}, "mean_difference": 1.2, "mean_absolute_difference_as_percent_of_the_mean_size": 5.5, "mean_absolute_difference_in_changes_between_members_as_percent_of_their_mean_size": 23.0}}}]}